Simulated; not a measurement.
{"formula": "Ni2Pd2Cu", "space_group": "Cmmm", "property": "relaxed structure and formation energy", "method": {"name": "r²SCAN", "program": "dft", "known_error": "On magnetic metals in our tests, it missed measured formation enthalpies by 0.08 eV per atom and volumes by 2% on average. Its competing phases and elements may have used any of our builds. Put on one zero, their energies agreed within 0.13 meV per atom in nine of ten, but about one magnetic run in fifty ended in another state."}, "notes": ["A learned potential took the relaxation's first steps, and DFT finished it. No distortion of lower symmetry was looked for, except any that an order of spins or orbitals brings, so the crystal may be unstable against one.", "The hull is built from a list of measured and predicted phases of these elements, in the same method. Most of those were relaxed by a learned potential and then loosely by DFT, which in a few left the potential's cell as it was.", "In our tests the cohesive energies of 22 transition metals missed by 0.4 eV per atom on average, and a compound carries its elements' errors in proportion.", "The states at the Fermi level are averaged over about 0.1 eV.", "The formation energy is relative to ferromagnetic fcc Ni, fcc Pd (ferromagnetic in r²SCAN, unlike the real metal; the moments lower that metal by about 10 meV per Pd atom) and fcc Cu.", "Our list of phases has no other structure of this formula, so none was compared.", "r²SCAN can give a metal moments that are too large, or that the real one lacks, and can choose the wrong order."], "structure": {"cell": {"a": 3.938, "b": 12.302, "c": 2.622}, "sites": [["Ni", "4i", 0, 0.2, 0], ["Pd", "4j", 0, 0.39, 0.5], ["Cu", "2a", 0, 0, 0]], "relaxed_in": "r²SCAN", "before_relaxation": {"source": "a calculated one from the Alexandria database", "space_group": "Cmmm", "cell": {"a": 3.979, "b": 12.49, "c": 2.648}, "sites": [["Ni", "4i", 0, 0.1996, 0], ["Pd", "4j", 0, 0.3902, 0.5], ["Cu", "2a", 0, 0, 0]]}}, "values": {"formation_energy_eV_per_atom": 0.058, "energy_above_hull_meV_per_atom": 114, "cohesive_energy_eV_per_atom": 4.22, "band_gap_eV": 0.0, "states_at_fermi_level_per_eV_per_atom": 0.99, "unenhanced_sommerfeld_coefficient_mJ_per_K2_per_mol_of_atoms": 2.34, "density_g_per_cm3": 10.3, "volume_Å3_per_atom": 12.7, "magnetic_order": "ferromagnetic", "kind_of_order_is_decided_in_this_method": true, "net_moment_μB_per_formula_unit": 1.94, "dimensions_of_bonding": 3, "is_polar": false, "nearest_neighbours_Å": {"Ni–Ni": 2.32, "Ni–Cu": 2.46, "Ni–Pd": 2.61}, "neighbours": {"Ni": "4 Ni (2 at 2.32 and 2 at 2.62 Å), 1 Cu at 2.46 Å and 6 Pd (4 at 2.61 and 2 at 2.68 Å)", "Pd": "6 Ni (4 at 2.61 and 2 at 2.68 Å), 3 Pd (2 at 2.62 and 1 at 2.71 Å) and 4 Cu at 2.72 Å", "Cu": "2 Ni at 2.46 Å, 2 Cu at 2.62 Å and 8 Pd at 2.72 Å [cuboctahedron]"}, "lowest_mixture_of_other_formulas": [{"formula": "PdCu", "space_group": "Pm-3m", "share_of_atoms": 0.4, "formation_energy_eV_per_atom": -0.124, "structure_is_from": "the Materials Project"}, {"formula": "Ni", "share_of_atoms": 0.333}, {"formula": "NiPd3", "space_group": "P4/mmm", "share_of_atoms": 0.267, "formation_energy_eV_per_atom": -0.023, "structure_is_by_analogy": true}], "energy_above_that_mixture_meV_per_atom": 114}, "run_times": {"relaxation_and_ground_state": ["The learned potential PET-OMat, first guess at the structure, which DFT may not use (5 atoms): 10 s on 4 vCPUs (AMD EPYC).", "r²SCAN single point, 8 runs: from 17 s (5 atoms, 140 k-points, spin-polarised) to 97 s (10 atoms, 360 k-points, spin-polarised, light settings) on 4 vCPUs (Intel Xeon), summing to 7.7 min.", "r²SCAN single point, 10 runs (spin-polarised): from 9 s (10 atoms, 384 k-points, light settings) to 2.9 min (20 atoms, 480 k-points) on 16 vCPUs, summing to 8.1 min.", "r²SCAN relaxation, 8 runs (spin-polarised): from 17 s (5 atoms, 1,404 k-points, 4 steps) to 82 s (20 atoms, 180 k-points, 6 steps) on 16 vCPUs, summing to 5.1 min.", "r²SCAN single point, 4 runs (10 atoms, spin-polarised, light settings): from 2.0 min to 5.0 min (both of those: 384 k-points) on 4 vCPUs (Intel Xeon), summing to 16 min.", "r²SCAN single point with band energies (5 atoms, 1,920 k-points, bands at 529 k-points, spin-polarised): 30 s on 16 vCPUs (Intel Xeon).", "Together these used 5.2 vCPU-hours."]}}